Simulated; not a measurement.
{"formula": "CaCu", "space_group": "R-3m", "property": "optical response and colour of a metal", "method": {"name": "r²SCAN+rVV10", "program": "dft", "known_error": "In our tests on 21 metals, its reflectance near 633 nm missed the measured one by 4 percentage points in the median, but by 19 to 28 in copper, TiN and AuAl₂, and in an earlier test by 38 in VN."}, "notes": ["The spectrum is that of independent particles, without local fields or spin–orbit coupling. The free electrons' damping isn't calculated, but taken as 0.1 eV. The transitions between bands are smeared by 0.1 eV, and their lifetimes, which would smooth peaks and dips, are left out.", "A reflectance is a flat surface's at normal incidence, and the colour is that of its mirror reflection in daylight. They and ε are means over polarisations. The film is free-standing and has that mean ε, and the sunlight is AM1.5G. The sphere is far smaller than the wavelength, and a value for a range is a mean over photon energy. The dip is the lowest clear local minimum from 390 to 750 nm, and its place is only rough.", "r²SCAN+rVV10 puts the filled d bands of Cu too high, so any transitions from them begin too low, in a true metal by some tenths of an eV. Local fields would change ε most for light polarised perpendicular to its layers.", "The lowest plasmon is taken as the first energy at which ε₁ rises through zero with an ε₂ under 2, or under 5 if that zero is sharp. The strongest peak of energy loss can lie far higher."], "caution": "The crystal's structure or ground state is in some doubt; see the notes after the results.", "structure": {"cell": {"a": 4.124, "c": 21.321}, "sites": [["Ca", "6c", 0, 0, 0.0876], ["Cu", "6c", 0, 0, 0.3329]], "relaxed_in": "r²SCAN+rVV10", "starting_structure": "a calculated one from the Alexandria database"}, "values": {"unscreened_plasma_energy_of_free_electrons_eV": 4.9, "least_unscreened_plasma_energy_over_polarisations_eV": 4.7, "polarisation_of_plasmon_and_onset": "along c", "lowest_plasmon_eV": 2.89, "interband_onset_eV": null, "width_of_clear_window_above_plasmon_eV": 0.0, "reflectance_percent": {"450 nm": 48, "550 nm": 71, "633 nm": 75, "650 nm": 75}, "permittivity_at_633_nm": {"ε1": -11, "ε2": 5.5}, "dip_in_reflectance": {"wavelength_nm": 410, "reflectance_percent": 37}, "interband_ε2": {"0.5 eV": 63, "0.75 eV": 35, "1 eV": 15, "1.25 eV": 16, "1.5 eV": 12, "2 eV": 4.7, "3 eV": 3.9, "5 eV": 2.8}, "plasmonic_quality_−ε1/ε2_at_633_nm": 1.9, "colour_CIELAB": {"L*": 87, "a*": -1, "b*": 20, "C*": 20}, "sunlight_absorbed_by_an_opaque_piece_percent": 28, "daylight_through_a_10_nm_film_percent": 59, "width_of_hyperbolic_range_eV": 0.0, "absorption_of_a_small_sphere_in_water_um2_per_um3": {"400 to 700 nm": 47, "700 to 1350 nm": 5.6}, "mean_interband_ε2_from_800_to_2500_nm": 25}, "ground_state": {"method": "r²SCAN+rVV10", "program": "dft", "energy_above_hull_meV_per_atom": 13, "magnetic_order": "none"}, "notes_on_the_results": {"notes": ["The free electrons' plasma energy is 4.90 eV (5.0 across c and 4.7 along c). The plasmon is given for light polarised along c, since no other principal axis has a lower one. With the transitions between bands, the lowest plasmon lies at 2.89 eV, where that polarisation's ε₁ rises through zero and ε₂, with the free electrons' part, is 2.0. By axis, the lowest plasmons are: 7.61 eV across c and 2.89 eV along c.", "Up to 8 eV, the mean ε₂ of the transitions between bands has a local peak of 4.9 at 3.2 eV. For light polarised along c, the ε₂ of the transitions between bands is already over 1 at 0.3 eV, the lowest energy that is looked at, so no onset is given. It is over 1 at the plasmon, so no clear window, in which it would stay under 1, opens there.", "At 633 nm, by axis, ε is −13 + 5.4i across c and −5.6 + 5.7i along c. Depending on the polarisation, it reflects 83% across c and 61% along c, a contrast of 21 points by the unrounded values.", "Between 0.5 and 5 eV, a small sphere of it in water absorbs with its most prominent peak at 4.32 eV, where its cross-section for each volume is 117 μm² per μm³ and ε is −2.2 + 2.5i for the polarisation that absorbs most. The sphere's plasmon needs ε₁ near −3.5 and a small ε₂.", "From 4.22 eV to 5.37 eV, ε₁ is negative for one polarisation and positive for another, and that is the widest of several such stretches. But to count as hyperbolic it has to be larger in size than ε₂ in both, and no such range is 0.05 eV wide. Within that stretch it comes nearest at 5.00 eV, where ε is −0.98 + 2.4i across c and 0.45 + 3.6i along c.", "The remaining notes are on the crystal's structure and ground state.", "The crystal lies 13 meV per atom above another structure of this formula, one from the Materials Project in space group Pnma."]}, "run_times": {"this_property": ["r²SCAN+rVV10 single point with independent-particle optics (4 atoms, 578 k-points, 289-point k-mesh for the optics, 70 bands, k·p interpolation between the k-points): 56 s on 4 vCPUs (Intel Xeon)."]}}